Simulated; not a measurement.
{"formula": "VO2", "space_group": "Pnma", "property": "a calculation that gave no result", "of": {"calculation": "a search for hops corrected by DFT", "settings": {"ion": "O", "by": "vacancy", "directions": 3}}, "method": {"name": "a search for hops corrected by DFT, for the crystal as relaxed in r²SCAN+U (U = 1 eV on V)", "program": "UPET 0.3.1, and the DFT code"}, "notes": ["Those differ slightly, which adds to the error of any difference between the runs, and can by itself fail a check.", "The remaining notes are on the crystal's structure and ground state.", "A real form can lie above another if it is made at high pressure or temperature. DFT can also misrank two forms, as r²SCAN puts rutile above anatase, and hcp Co above bcc.", "r²SCAN+U can choose the wrong magnetic order, or give one to a crystal that really has none.", "A U can give moments to a compound with one d electron that really has none, as it does the metal SrVO₃, and VO₂, whose ions really pair."], "caution": "The crystal's structure or ground state is in some doubt; see the notes after the results.", "structure": {"cell": {"a": 9.379, "b": 2.85, "c": 4.795}, "sites": [["V", "4c", 0.1368, 0.25, 0.0767], ["O", "4c", 0.2691, 0.25, 0.3664], ["O", "4c", 0.4735, 0.25, 0.7109]], "relaxed_in": "r²SCAN+U (U = 1 eV on V)", "starting_structure": "a measured one from the Crystallography Open Database"}, "ground_state": {"method": "r²SCAN+U", "program": "dft", "energy_above_hull_meV_per_atom": 81, "magnetic_order": "ferromagnetic"}, "notes_on_the_results": {"notes": ["No barrier is given for O by vacancies in all three directions, since a calculation of the supercell couldn't be completed. The search ran in the learned potential PET-OMat, in a supercell of 72 atoms that repeats every 9.6 Å, with the crystal's lattice held. The vacancy is neutral, since the crystal is a metal. As the potential relaxes it in this supercell, without DFT, the vacancy is lowest at O2. It is 0.74 eV higher at O1. In r²SCAN+U, O2 is the lowest, and O1 is 0.60 eV higher. Energies are counted from the vacancy's lowest form, and the potential's values, in the same supercell, are in brackets. Those values and all of the potential's other figures below come from structures that the potential relaxed and DFT didn't. The vacancy's hops calculated in r²SCAN+U are one from O2 to O2, of 2.52 Å, with its saddle at 0.46 eV (0.60); one from O2 to O1, of 2.79 Å, at 0.61 eV (0.99); one from O2 to O1, of 2.53 Å in the ac plane, at 1.02 eV (1.63); one from O1 to O1, of 2.81 Å, at 1.51 eV (1.60). DFT's steps broke off before they had settled the saddle at 0.61 eV, so that energy is only the last step's, and is no result. The potential's own energies, on structures that it relaxed and DFT didn't, give 1.60 eV in this supercell. Taken as they stand, DFT's give a path in all three directions at 1.02 eV. That figure comes from a run that broke down, so it is no result. In the supercell the potential has 0.60 eV for the saddle that limits its own easiest path, and on the same structures, with no atom moved, a second potential, MACE-MPA-0, has 0.47 eV.", "The remaining notes are on the crystal's structure and ground state.", "Started from a learned potential's guess instead, DFT relaxes the crystal into another form, with space group Pnma and 10.74 Å³ per atom, which is 27 meV per atom lower.", "The crystal lies 81 meV per atom above another structure of this formula, one from our own calculations in space group P2_1/c.", "Another structure of this formula, a measured one (COD 3000344) in space group P2_1/c, lies 72 meV per atom below the crystal.", "The crystal comes out as a metal with its U, which suits insulators: a U favours moments, and an order of charges or orbitals that would open a gap can be missed."]}, "run_times": {"this_calculation": ["The learned potential PET-OMat, relaxations and nudged elastic bands for a vacancy's hops, then single points of the smaller cell in MACE-MPA-0 (71 atoms, at least 7 paths, minima and saddles relaxed again with 287 atoms): 10 min on 16 vCPUs (AMD EPYC).", "The learned potential PET-OMat, finite-difference Hessian to precondition DFT's steps, 6 runs (71 atoms): 37 to 48 s each on 4 vCPUs, summing to 4.0 min.", "r²SCAN+U single point (71 atoms, 96 k-points, spin-polarised): 11 min on 16 vCPUs (AMD EPYC).", "r²SCAN+U single point, 44 runs (71 atoms, 96 k-points, spin-polarised): 6.7 to 30 min each on 16 vCPUs (AMD EPYC), summing to 8.2 h.", "r²SCAN+U single point (71 atoms, 96 k-points, spin-polarised): 20 min on 32 vCPUs (AMD EPYC).", "r²SCAN+U single point, with its SCF unconverged, 3 runs (71 atoms, 96 k-points, spin-polarised): 40 to 96 min each on 32 vCPUs (AMD EPYC), summing to 3.0 h.", "r²SCAN+U single point, out of memory, 2 runs (71 atoms, 96 k-points, spin-polarised): 7 to 9 s each on 32 vCPUs (AMD EPYC).", "r²SCAN+U single point (71 atoms, 96 k-points, spin-polarised): 68 min on 32 vCPUs (AMD EPYC).", "Together these used 281 vCPU-hours."]}}